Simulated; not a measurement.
{"formula": "CoTiTaO6", "space_group": "P4_2nm", "property": "refractive index and optical absorption", "method": {"name": "r²SCAN+U by independent particles, moved to HSE06's gap, without excitons, local fields, phonons or spin–orbit coupling", "program": "dft"}, "notes": ["The onsets share the error of HSE06's gap. In our tests on eight compounds of Cr, Fe, Co or Ni without moments, HSE06's gap was always wider than the measured one, by 0.5 to 2.3 eV, about as much as it lay above plain r²SCAN's.", "The remaining notes are on the crystal's structure and ground state.", "In a compound of low-spin Fe, Co or Ni without moments, the gap in r²SCAN+U can be too wide as well as too narrow."], "caution": "Some of these results are doubtful; see the notes after them.", "values": {"refractive_index_at_long_wavelengths": 2.39, "electronic_permittivity": 5.72, "refractive_index_at_589_nm": 2.51, "refractive_index_at_589_nm_by_polarisation": {"across c": 2.45, "along c": 2.62}, "birefringence_at_long_wavelengths": 0.155, "birefringence_at_589_nm": 0.172, "abbe_number": 16, "onset_of_direct_absorption_at_1_per_μm_eV": 3.32, "onset_above_band_gap_eV": 0.53, "onset_of_direct_absorption_at_10_per_μm_eV": 3.93, "direct_absorption_at_589_nm_per_μm": 0, "efficiency_of_an_ideal_solar_cell_0.5_μm_thick_by_direct_absorption_percent": 1.9}, "structure": {"cell": {"a": 4.574, "c": 8.885}, "sites": [["Co", "2a", 0, 0, 0], ["Ti", "2a", 0, 0, 0.3305], ["Ta", "2a", 0, 0, 0.6666], ["O", "4c", 0.1915, 0.1915, 0.1645], ["O", "4c", 0.1957, 0.1957, 0.837], ["O", "4c", 0.201, 0.201, 0.5004]], "relaxed_in": "r²SCAN+U (U = 2.3 eV on Co and 1.4 eV on Ti)", "starting_structure": "a calculated one from the Alexandria database"}, "ground_state": {"method": "r²SCAN+U", "program": "dft", "energy_above_hull_meV_per_atom": 49, "magnetic_order": "none"}, "notes_on_the_results": {"notes": ["The shift to HSE06's gap, of 1.13 eV, is probably set by d or f levels. It would then be false for the other transitions, and this spectrum far from the real one.", "Every transition is moved up by 1.13 eV, which makes the least direct gap 2.79 eV, as in HSE06. That is also its band gap.", "The transition across r²SCAN+U's least direct gap, at Γ, is forbidden or nearly so: its Kane energy 2|p|²/m is under 0.01 eV. The first transition at that point whose mean Kane energy is 1 eV or more lies 1.18 eV higher.", "Direct absorption that is under 1 per μm, but can still matter in a thick piece, begins at the least direct gap of 2.79 eV.", "Some polarisation reaches 1 per μm at 3.28 eV, and at 3.39 eV all of them do, a spread of 0.11 eV. By axis, it is first reached at 3.28 eV across c and 3.39 eV along c.", "Up to 10 eV, the mean ε₂, smoothed by 0.1 eV, has peaks of 7.7 at 4.9 eV and 8.1 at 6.8 eV.", "Sunlight (AM1.5G) offers 3.2 mA/cm² above the band gap of 2.79 eV, of which a film 500 nm thick on a mirror, with no reflection at its front, absorbs 0.9. With only the radiative loss of a perfect absorber with that gap, a film's efficiency would be 1.9%.", "If this gap lies between the filled and the empty d levels of Co, HSE06 may overstate it, since in pyrite it sets such levels over 1 eV farther apart than GW does (Zhang and Jiang, 2021, Front. Chem. 9, 747972). The onsets would then be too high, and the index too low."], "on_the_method": {"known_error": "In our test on pyrite, in which so large a shift was set by d levels, this method put the edge of absorption over 1 eV too high."}}, "run_times": {"this_property": ["HSE06 single point with band energies (18 atoms, 75 k-points, bands at 7 k-points): 28 s on 16 vCPUs (Intel Xeon).", "r²SCAN+U single point with independent-particle optics (18 atoms, 192 k-points, 48-point k-mesh for the optics, 153 bands, k·p interpolation between the k-points): 3.2 min on 4 vCPUs (Intel Xeon).", "r²SCAN+U single point with independent-particle optics (18 atoms, 192 k-points, 1 k-point for the optics, 55 empty bands): 93 s on 4 vCPUs (Intel Xeon).", "Together these used 26 vCPU-minutes."]}}